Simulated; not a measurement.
{"fragment": "H2", "formula": "H2", "covered_by": "hfac*, 4 in the cell, or 2.2 a nm²", "abbreviations": {"hfac": "hexafluoroacetylacetonate, C5HO2F6"}, "face": "Ir(211)", "about": "Part of a network of reactions for the thermal atomic layer deposition of Ir on itself. The slab was cut from the crystal at rev-vdW-DF2's lattice (a = 3.859 Å), and is 8.5 Å thick, with its lowest 50% of atoms held. It has (111) terraces three atoms wide, between (100) steps. In rev-vdW-DF2's tests of this slab with Cl, CO and an adatom, a finer k-mesh than the energies' moved an energy of adsorption by up to 0.008 eV (0.4%), a wider cell (where the site was the same) by 0.009 eV (0.5%), and more held layers by 0.02 eV (1.2%), where the percentages are of those energies' mean size.", "method": "Plane-wave PAW DFT in our DFT code. rev-vdW-DF2 made the structures and vibrations, from starts that learned potentials proposed, and r²SCAN+rVV10, optB88-vdW and RPBE are single points on those structures. optB88-vdW is close kin to rev-vdW-DF2, so their agreement shows little. RPBE has no dispersion, so it binds large fragments too weakly, to the slab and to each other. A star marks what is adsorbed. Energies are electronic, with no zero-point energy unless they say so. PET-MAD ran with D3 dispersion. The slab is Ir120, with its lowest 60 atoms held, in a cell of 1.82 nm² by 27.5 Å, with a dipole correction. Its k-mesh is 2×2 shifted for structures and 2×2 shifted for energies, which are extrapolated from a Gaussian smearing of 0.2 eV. Each energy had a search for lower electronic states. rev-vdW-DF2's also tested for a magnet, and the other methods have spin only where it found one. In a bond or a structure the slab's atoms are marked (s) and the layer's (l), and z is from the slab's highest atom under the layer alone. Atoms count as bonded within 1.22 times the sum of their covalent radii plus 0.1 Å, and hollows of different stacking aren't told apart. Wavenumbers are with the slab held still, so by the reduced mass the stretch of a bond to one of its atoms is too low, by up to about half where that atom is much the lighter. The layer is held still too, so the stretch of a heavy atom's bond to one of its light atoms can be several times too low. The layer's copies are spectators, and whatever the equation names is added to them. Every structure has that same count, which stay whole on the slab but are arranged anew, and its energy is taken against the layer alone, as its own search arranged it, which needn't be the lowest way. What is added can squeeze the spectators into the rest of a small cell, which can cost more than on a wide face at this coverage. Only a metal atom that is added, bare or in a complex, may bond to spectators, and not if one of its ligands is their like. Any other bond to one counts as another species, and so as another step. Whether such a layer would form, or last at a process's temperature, isn't tested here.", "the_layer_alone_in_rev-vdW-DF2": {"copies_by_their_bonds": {"C to 1 Ir (×2); O to 1 Ir (×2)": 3, "C to 1 Ir (×2); O to 1 Ir": 1}}, "known_errors": ["Against 9 binding energies of H, O and small molecules on Ru, Rh and Ir, derived from measurements, the mean absolute error was 0.33 eV (29% of the mean size) in rev-vdW-DF2, 0.49 (43%) in r²SCAN+rVV10, 0.33 (29%) in optB88-vdW and 0.29 (25%) in RPBE. In rev-vdW-DF2, all of them were too strong. RPBE's error is mostly that of NH₃ and two alkanes, which it binds too weakly or not at all. In rev-vdW-DF2, 7 differences between them of over 0.2 eV (0.61 on average) were 25% off, and 100% had the right sign. So rev-vdW-DF2 missed our pass mark (0.2 eV and 25%, with differences under 50% off and 85% right in sign). Trends between faces are barely tested. No measured case had a halogen, a precursor or a large ligand, or was on Mo or a compound.", "That check is of clean faces. Among spectators only two values were checked, water's binding among O on Ru and CO's barrier to burning among O on Rh (with 0.44 of a layer, against the measured 0.5), and the mean absolute error was 0.18 eV (20% of the mean size) in rev-vdW-DF2, 0.33 (37%) in r²SCAN+rVV10, 0.18 (21%) in optB88-vdW and 0.27 (30%) in RPBE. These are too few for a pass.", "A lower arrangement may exist. A fragment that is no step's reactant has seldom had such a start.", "Of 161 random states and tops on covered faces, a search twice as long from another seed found one lower by over 0.1 eV for 29 (18%), by 1.12 eV at most, and only a higher one for 25. It found one for 1 of the 2 that had none.", "In 14 random cases with no spin in the narrower cells, VASP's r²SCAN+rVV10 gave the saddles' heights over their two ends within 0.008 eV of this program's on average (1.0% of their mean size), and 0.04 eV at worst."], "search": "The learned potential PET-MAD relaxed 56 starts, and then 32 changes to the lowest. The starts brought the free molecule down onto the layer or into a hole in it, or took its poses from the clean face, so a lower form may lie behind a barrier. Some were set aside, as it broke up (13 starts); a spectator broke up (1 start); it bonded to a spectator (1 start); it left the surface (1 start). Another learned potential relaxed the lowest again. DFT relaxed 4 of the proposed structures.", "reaction": "H2(g) → H2*", "its_energy_eV": {"covered": {"rev-vdW-DF2": -0.31, "r²SCAN+rVV10": -0.42, "optB88-vdW": -0.3, "RPBE": 0.07, "range": "0.49 eV, 178% of their mean size (0.12 eV without RPBE)", "signs": "differ, but only by RPBE's"}}, "in_rev-vdW-DF2": {"bonded": "no bond to the slab", "bonds_to_the_slab_Å": "none, and the nearest contact is 2.64 Å", "own_bonds_Å": {"H1–H2": 0.76}, "bader_charge_e": -0.01, "bader_charges_e": {"H1": -0.01, "H2": -0.0}, "work_function_eV": {"the_layer_alone": 5.96, "with_it": 5.81}, "wavenumbers_cm-1": "225 248 277 316 372 4146", "to_the_nearest_spectators_Å": ["H2–F(l) 2.50", "H2–F(l) 2.70", "H2–C(l) 2.93"], "structure_Å": "H1 0.00 0.00 1.58; H2 -0.03 0.04 2.34; F(l) -0.85 2.02 3.63; F(l) 0.13 -2.41 3.44; C(l) 2.74 0.96 2.61"}, "notes": ["So that value says nothing of the layer's effect, and isn't given."], "doubts": ["Some of these results are doubtful; see the notes after them."], "notes_on_the_results": {"doubts": ["On PET-MAD 14 of 56 starts of H2* broke up, so it may split where it reaches the slab, as most of those starts put it in a ready hole in the layer. Its state is only the lowest that stayed whole."]}, "run_times": ["a search for a fragment's layers with the learned potential PET-MAD (218 atoms): 7,757 s on 16 vCPUs (AMD EPYC).", "anneals by molecular dynamics, and relaxations with a learned potential, and not DFT (176 atoms): 145 s on one shared H100.", "relaxations with a learned potential, and not DFT, 2 runs (176 to 178 atoms): 3 to 4 s each on one shared H100.", "rev-vdW-DF2 relaxation of a slab in our DFT code, 8 runs (176 to 178 atoms): 514 to 1,505 s each on 16 vCPUs (AMD EPYC, Intel Xeon).", "rev-vdW-DF2 single point on a slab in our DFT code, with a search for lower electronic states, 4 runs (176 to 178 atoms): 123 to 1,216 s each on 16 vCPUs (AMD EPYC, Intel Xeon).", "a search for a fragment's poses with the learned potential PET-MAD (122 atoms): 395 s on 16 vCPUs (AMD EPYC).", "a search for a fragment's poses among spectators with the learned potential PET-MAD (178 atoms): 852 s on 16 vCPUs (Intel Xeon).", "r²SCAN+rVV10 single point on a slab in our DFT code, with a search for lower electronic states, 2 runs (176 to 178 atoms): 525 to 753 s each on 16 vCPUs (Intel Xeon).", "optB88-vdW single point on a slab in our DFT code, with a search for lower electronic states, 2 runs (176 to 178 atoms): 100 to 230 s each on 16 vCPUs (AMD EPYC, Intel Xeon).", "RPBE single point on a slab in our DFT code, with a search for lower electronic states, 2 runs (176 to 178 atoms): 150 to 320 s each on 16 vCPUs (Intel Xeon).", "rev-vdW-DF2 force constants of an adsorbate by finite differences in our DFT code (178 atoms): 818 s on 16 vCPUs (Intel Xeon)."]}